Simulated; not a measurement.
{"formula": "YSn2Te4", "space_group": "Cmcm", "property": "optical response and colour of a metal", "method": {"name": "r²SCAN+rVV10", "program": "dft", "known_error": "In our tests on 21 metals, its reflectance near 633 nm missed the measured one by 4 percentage points in the median, but by 19 to 28 in copper, TiN and AuAl₂, and in an earlier test by 38 in VN."}, "notes": ["The spectrum is that of independent particles, without local fields or spin–orbit coupling. The free electrons' damping isn't calculated, but taken as 0.1 eV. The transitions between bands are smeared by 0.1 eV, and their lifetimes, which would smooth peaks and dips, are left out.", "A reflectance is a flat surface's at normal incidence, and the colour is that of its mirror reflection in daylight. They and ε are means over polarisations. The film is free-standing and has that mean ε, and the sunlight is AM1.5G. The sphere is far smaller than the wavelength, and a value for a range is a mean over photon energy. The dip is the lowest clear local minimum from 390 to 750 nm, and its place is only rough.", "The lowest plasmon is taken as the first energy at which ε₁ rises through zero with an ε₂ under 2, or under 5 if that zero is sharp. The strongest peak of energy loss can lie far higher. Over 8 eV ε₁ often grazes zero, so the plasmon can be many eV wide, and another zero could have counted. Its energy hasn't been tested against measurement."], "structure": {"cell": {"a": 4.246, "b": 14.407, "c": 14.622}, "sites": [["Y", "4c", 0, 0.1085, 0.25], ["Sn", "8f", 0, 0.365, 0.0638], ["Te", "4a", 0, 0, 0], ["Te", "4c", 0, 0.457, 0.25], ["Te", "8f", 0, 0.2824, 0.6281]], "relaxed_in": "r²SCAN+rVV10", "starting_structure": "a calculated one from the Alexandria database"}, "values": {"unscreened_plasma_energy_of_free_electrons_eV": 2.68, "least_unscreened_plasma_energy_over_polarisations_eV": 2.16, "polarisation_of_plasmon_and_onset": "along c", "lowest_plasmon_eV": 15.14, "interband_onset_eV": null, "reflectance_percent": {"450 nm": 48, "550 nm": 48, "633 nm": 51, "650 nm": 51}, "permittivity_at_633_nm": {"ε1": 15, "ε2": 22}, "dip_in_reflectance": {"wavelength_nm": 510, "reflectance_percent": 45}, "interband_ε2": {"0.5 eV": 15, "0.75 eV": 8.6, "1 eV": 5.0, "1.25 eV": 5.1, "1.5 eV": 7.2, "2 eV": 22, "3 eV": 24, "5 eV": 5.9}, "colour_CIELAB": {"L*": 75, "a*": 4, "b*": 0, "C*": 4}, "sunlight_absorbed_by_an_opaque_piece_percent": 55, "daylight_through_a_10_nm_film_percent": 22, "width_of_hyperbolic_range_eV": 0.0, "absorption_of_a_small_sphere_in_water_um2_per_um3": {"400 to 700 nm": 9.1, "700 to 1350 nm": 2.8}, "mean_interband_ε2_from_800_to_2500_nm": 7.2}, "ground_state": {"method": "r²SCAN+rVV10", "program": "dft", "energy_above_hull_meV_per_atom": 86, "magnetic_order": "none"}, "notes_on_the_results": {"notes": ["The free electrons' plasma energy is 2.68 eV (2.2 along a, 2.2 along b and 3.4 along c). The plasmon is given for light polarised along c, where the crystal conducts best. That polarisation's ε₁ first rises through zero at 0.91 eV, but with an ε₂ of 6.4 that is too damped to count as a plasmon. The lowest zero that is sharp, or has little loss, is the plasmon at 15.14 eV.", "Up to 8 eV, the mean ε₂ of the transitions between bands has local peaks of 22 at 2.0 eV and 24 at 3.0 eV. For light polarised along c, the ε₂ of the transitions between bands is already over 1 at 0.3 eV, the lowest energy that is looked at, so no onset is given. A clear window, in which it stays under 1 just above the plasmon, is looked for only where the plasmon lies under 5 eV.", "Between 0.5 and 5 eV, a small sphere of it in water absorbs with its most prominent peak at 0.86 eV, where its cross-section for each volume is 7.1 μm² per μm³ and ε is −3.0 + 7.3i for the polarisation that absorbs most. By 5 eV that cross-section has risen further, to 89. The sphere's plasmon needs ε₁ near −3.5 and a small ε₂.", "From 0.61 eV to 0.91 eV, ε₁ is negative for one polarisation and positive for another, and that is the widest of several such stretches. But to count as hyperbolic it has to be larger in size than ε₂ in both, and no such range is 0.05 eV wide. Within that stretch it comes nearest at 0.79 eV, where ε is 6.1 + 7.9i along a, 2.7 + 9.2i along b and −7.2 + 9.6i along c."]}, "run_times": {"this_property": ["r²SCAN+rVV10 single point with independent-particle optics (14 atoms, 180 k-points, 234 bands, k·p interpolation between the k-points): 2.1 min on 16 vCPUs (Intel Xeon)."]}}